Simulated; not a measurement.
{"formula": "TbAl2", "space_group": "Fd-3m", "property": "surface energy and work function", "of": {"face": "(1 0 0)", "terminations": ["Tb, with 2 Al at 0.98 Å beneath it as cut", "2 Al, with Tb at 0.98 Å beneath it as cut"]}, "method": {"name": "r²SCAN on a slab", "program": "our DFT code", "known_error": "In our r²SCAN tests, work functions were 0.2 eV too low on average and up to 0.7 (37 faces of 16 crystals), and five elements' mean surface energies within 21% of measurement; compounds' are untested."}, "notes": ["The surface stress is rough: in our test on one face of a metal, it went from 0.8 to 1.9 N/m with the mesh and the thickness.", "The cut breaks 32.4 Tb–Al (3.26 Å), 13.0 Al–Al (2.78 Å) and 6.5 Tb–Tb (3.40 Å) bonds per nm², for the two new faces together.", "The slab's two sides differ, so its energy and stress are their means, and any pair of numbers is in the order of the terminations.", "The slab is bare and stoichiometric. A learned potential (PET-OMat) chose its cut and starting positions, from which r²SCAN relaxed it, with its middle held. A reconstruction may have been missed, and no other thickness was tried.", "The remaining notes are on the crystal's structure and ground state.", "Tb is calculated as trivalent, with its 4f electrons held in the core, so their moment and levels are left out. Its PAW file is pslibrary's, regenerated with an added f projector that was set by agreement with VASP."], "structure": {"origin_choice": 2, "cell": {"a": 7.854}, "sites": [["Tb", "8a", 0.125, 0.125, 0.125], ["Al", "16d", 0.5, 0.5, 0.5]], "relaxed_in": "r²SCAN", "starting_structure": "a calculated one from the Materials Project", "slab": {"atoms": 24, "thickness_A": 15.7, "surface_cell": {"a": 5.55, "b": 5.55, "gamma": 90.0}}}, "values": {"mean_surface_energy_J_per_m2": 1.58, "work_function_eV": [2.96, 4.13], "mean_tensile_surface_stress_averaged_over_directions_N_per_m": 1.4, "outer_atoms_move_out_from_slab_middle_A": [{"Tb": -0.09}, {"Al": -0.11}]}, "ground_state": {"method": "r²SCAN", "program": "our DFT code", "energy_above_hull_meV_per_atom": 0, "magnetic_order_without_4f_moments": "none"}, "notes_on_the_results": {"notes": ["Another cut of this face gives 1.5 J/m².", "Another cut of this face gives 1.52 J/m².", "The remaining notes are on the crystal's structure and ground state.", "An estimate puts this formula's other structure higher. It rests on a stored DFT result in VASP's r²SCAN+rVV10, shifted by a fit to the scale of our DFT code's r²SCAN. Only the shift depends on a structure that a learned potential relaxed."]}, "run_times": {"this_property": ["The learned potential PET-OMat, first guess at the structure, which DFT may not use (6 atoms): 6 s on 4 vCPUs (AMD EPYC).", "The learned potential PET-OMat, screening and relaxations of candidate slabs, 3 runs (at most 112 atoms): from 30 s (1 face) to 2.0 min (7 faces) on 16 vCPUs (AMD EPYC), summing to 3.1 min.", "Our DFT code, r²SCAN relaxation in a fixed cell, 7 runs (cell with vacuum): from 12 s (18 atoms, 49 k-points, 4 steps) to 87 s (30 atoms, 35 k-points, 5 steps) on 16 vCPUs (Intel Xeon), summing to 6.6 min.", "Our DFT code, r²SCAN single point, 10 runs: from 10 s (18 atoms, 100 k-points, cell with vacuum) to 92 s (36 atoms, 60 k-points, cell with vacuum) on 16 vCPUs (Intel Xeon), summing to 8.3 min.", "Our DFT code, r²SCAN single point, 3 runs (6 atoms): from 47 s (1,500 k-points) to 87 s (1,680 k-points) on 4 vCPUs (Intel Xeon), summing to 3.1 min.", "Together these used 5.0 vCPU-hours.", "These runs were for 7 cuts of its faces together."]}}